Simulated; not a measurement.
{"formula": "Sc2PdGe", "space_group": "P2_1/m", "property": "optical response and colour of a metal", "method": {"name": "r²SCAN", "program": "dft", "known_error": "In our tests on 21 metals, its reflectance near 633 nm missed the measured one by 4 percentage points in the median, but by 19 to 28 in copper, TiN and AuAl₂, and in an earlier test by 38 in VN."}, "notes": ["The spectrum is that of independent particles, without local fields or spin–orbit coupling. The free electrons' damping isn't calculated, but taken as 0.1 eV. The transitions between bands are smeared by 0.1 eV, and their lifetimes, which would smooth peaks and dips, are left out.", "A reflectance is a flat surface's at normal incidence, and the colour is that of its mirror reflection in daylight. They and ε are means over polarisations. The film is free-standing and has that mean ε, and the sunlight is AM1.5G. The sphere is far smaller than the wavelength, and a value for a range is a mean over photon energy.", "The lowest plasmon is taken as the first energy at which ε₁ rises through zero with an ε₂ under 2, or under 5 if that zero is sharp. The strongest peak of energy loss can lie far higher. Over 8 eV ε₁ often grazes zero, so the plasmon can be many eV wide, and another zero could have counted. Its energy hasn't been tested against measurement."], "structure": {"cell": {"a": 5.477, "b": 4.171, "c": 7.139, "beta": 110.16}, "sites": [["Sc", "2e", 0.2109, 0.25, 0.4381], ["Sc", "2e", 0.2222, 0.25, 0.916], ["Pd", "2e", 0.6489, 0.25, 0.2913], ["Ge", "2e", 0.6814, 0.25, 0.794]], "relaxed_in": "r²SCAN", "starting_structure": "a calculated one from the Alexandria database"}, "values": {"unscreened_plasma_energy_of_free_electrons_eV": 1.83, "least_unscreened_plasma_energy_over_polarisations_eV": 0.87, "polarisation_of_plasmon_and_onset": "in the direction in which the crystal conducts best", "lowest_plasmon_eV": 13.69, "interband_onset_eV": null, "reflectance_percent": {"450 nm": 42, "550 nm": 52, "633 nm": 54, "650 nm": 55}, "permittivity_at_633_nm": {"ε1": -0.74, "ε2": 19}, "interband_ε2": {"0.5 eV": 32, "0.75 eV": 36, "1 eV": 42, "1.25 eV": 33, "1.5 eV": 27, "2 eV": 19, "3 eV": 9.6, "5 eV": 9.1}, "plasmonic_quality_−ε1/ε2_at_633_nm": 0.04, "colour_CIELAB": {"L*": 77, "a*": 0, "b*": 10, "C*": 10}, "sunlight_absorbed_by_an_opaque_piece_percent": 45, "daylight_through_a_10_nm_film_percent": 29, "width_of_hyperbolic_range_eV": 0.0, "absorption_of_a_small_sphere_in_water_um2_per_um3": {"400 to 700 nm": 19, "700 to 1350 nm": 4.7}, "mean_interband_ε2_from_800_to_2500_nm": 35}, "ground_state": {"method": "r²SCAN", "program": "dft", "energy_above_hull_meV_per_atom": 14, "magnetic_order": "none"}, "notes_on_the_results": {"notes": ["The free electrons' plasma energy is 1.83 eV (2.8 along c, 1.2 along b and 0.9 perpendicular to the bc plane). The plasmon is given for light polarised in the direction in which the crystal conducts best. That polarisation's ε₁ first rises through zero at 0.96 eV, but with an ε₂ of 41 that is too damped to count as a plasmon. The lowest zero that is sharp, or has little loss, is the plasmon at 13.69 eV.", "Up to 8 eV, the mean ε₂ of the transitions between bands has local peaks of 45 at 0.9 eV and 11 at 4.3 eV. For light polarised in the direction in which the crystal conducts best, the ε₂ of the transitions between bands is already over 1 at 0.3 eV, the lowest energy that is looked at, so no onset is given. A clear window, in which it stays under 1 just above the plasmon, is looked for only where the plasmon lies under 5 eV.", "At 633 nm, by axis, ε is −4.4 + 20i along b, −1.9 + 13i along c and 4.0 + 24i perpendicular to the bc plane. Depending on the polarisation, the reflectance runs from 50 to 58%, a contrast of 9 points by the unrounded values.", "The absorption of a small sphere of it in water has no strong, clear peak between 0.5 and 5 eV, but rises to 52 μm² per μm³ by 5 eV. The sphere's plasmon needs ε₁ near −3.5 and a small ε₂.", "From 4.15 eV to 5.32 eV, ε₁ is negative for one polarisation and positive for another, and that is the widest of several such stretches. But to count as hyperbolic it has to be larger in size than ε₂ in both, and no such range is 0.05 eV wide. Within that stretch it comes nearest at 4.48 eV, where ε is −1.5 + 9.9i at 6° from c and 1.9 + 11i nearly perpendicular to the bc plane."]}, "run_times": {"this_property": ["r²SCAN single point with independent-particle optics (8 atoms, 420 k-points, 75 empty bands, k·p interpolation between the k-points): 91 min on 4 vCPUs (AMD EPYC)."]}}